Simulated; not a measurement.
{"series": "the Si 2p line of Si that is bonded to three C and one H at an interface, from that of the 4H-SiC there, by the stack", "what_changes": "the stack, and the atom's own place and strain", "about": "These values are gathered from the members' own records, and the series may have further members that aren't given here. A pair of members is compared in the methods that have both. The methods disagree on it if two put it in opposite orders, each by more than any stated margin, and it's otherwise too close to tell if one is within that margin. Signs are counted likewise. A percentage is null where the mean size is within the margin. Agreement between methods doesn't show that they're right.", "quantities": [{"quantity": "its shift, in eV", "methods_and_checks": ["XPS binding energies by ΔSCF in VASP 6.6.1, with plane waves to 420 eV and PAW potentials, in the screened hybrid HSE06, the meta-GGA r²SCAN and the GGA PBEsol, each self-consistent. A binding energy is the total energy with one core electron taken from one atom, less the ground state's, with the atoms held. The valence electrons relax about the hole. The hole is spherical and has no spin, and the other core electrons are frozen, so there are no multiplets, spin–orbit splittings, satellites or widths. The structures were relaxed beforehand in our DFT code's HSE06. The runs have the one k-point (¼, ¼, ¼). The electron leaves the cell, and the hole's periodic images are removed by this study's own solution of Komsa and Pasquarello's model, with the layers' calculated optical permittivities. That leaves a lone hole at its nearest interface, with the thick layer on each side going on for ever, and with any layer of under 8.5 Å between them as it is. No layer has free carriers. Each binding energy is calculated as a difference from the same line in a gas, and put on an absolute scale by the measured Si 2p at 107.3 eV in SiH₄ (as given in Ozaki, arXiv:1607.05544, 2016). A shift uses no measured value. The valence edge of 4H-SiC is its bulk's, at the layer's middle in the clean stack, in each functional's own bands, and a crystal's includes spin–orbit coupling. Its distance from this cell's last filled level is our DFT code's, with r²SCAN's for PBEsol. A measurement from the Fermi level is higher by that level's height over the edge. Against measurements, this study's HSE06 values (r²SCAN's at metals) were off on average by 0.32 eV (28.4%) in 55 shifts of atoms at interfaces or defects (with the right sign in 50 of the 51 of 0.3 eV or more), 0.33 eV (12.1%) in 16 shifts between layers (with the right sign in 16 of the 16 of 0.3 eV or more) and 0.42 eV (42% of a typical shift of 1 eV) in 38 lines counted from another element's or from a metal's Fermi level. Our marks are 25% with nine right signs in ten for each of the first two groups, and 0.5 eV for the third. By those, the first misses. Without GeO₂'s values, whose miss led us to change Ge's PAW file, the first group was 0.29 eV (26.6%) off, and the first misses. 49 more measured values have no calculated one. A measured peak's assignment to a bonding is itself often inferred, and some were measured on another shell, as Ga's and Ge's 3d. Of the shifts in the first two groups, Si's 36 were 0.20 eV (10.8%) off. As a test of the frozen core, HSE06's shifts between gas molecules were set against all-electron ΔSCF in PySCF: Si 2p was, on average over 5 shifts, 0.26 eV (12%) too large. Each value is one atom's, in one small model, and atoms of one bonding differ by a few tenths of an eV in a glass. The core is frozen but for the hole."], "members": [{"member": "Si136 in a stack of Al₂O₃ on 4H-SiC(0001), 0.9 Å into the 4H-SiC from interface 1", "note": "The disorder of so small a cell leaves a built-in field of about 0.9 V/nm in the film, in HSE06, which shifts its levels with depth.", "HSE06": -0.16, "r²SCAN": -0.14, "PBEsol": -0.18}, {"member": "Si149 in a stack of SiO₂ on 4H-SiC(11-20), 0.8 Å into the 4H-SiC from interface 1", "HSE06": -0.33, "r²SCAN": -0.31, "PBEsol": -0.3}, {"member": "Si166 in a stack of SiO₂ on the polar faces of 4H-SiC (model 2), 0.8 Å into the 4H-SiC from interface 1", "note": "The disorder of so small a cell leaves a built-in field of about 0.6 V/nm in the film, in HSE06, which shifts its levels with depth.", "HSE06": -0.24, "r²SCAN": -0.23, "PBEsol": -0.25}, {"member": "Si171 in a stack of SiO₂ on the polar faces of 4H-SiC, 0.8 Å into the 4H-SiC from interface 1", "HSE06": -0.26, "r²SCAN": -0.24, "PBEsol": -0.25}, {"member": "Si177 in a stack of nitrided SiO₂ on the polar faces of 4H-SiC, 0.7 Å into the 4H-SiC from interface 1", "HSE06": -0.02, "r²SCAN": -0.01, "PBEsol": -0.04}, {"member": "Si179 in a stack of SiO₂ on the polar faces of 4H-SiC (model 3), 0.6 Å into the 4H-SiC from interface 1", "HSE06": -0.06, "r²SCAN": -0.05, "PBEsol": -0.07}, {"member": "Si7 in a stack of SiO₂ on 4H-SiC(1-100), 0.4 Å into the 4H-SiC from interface 2", "HSE06": -0.3, "r²SCAN": -0.29, "PBEsol": -0.27}], "agreement": {"margin": 0.1, "all methods": {"on_each_member's_sign": {"agree": 5, "disagree": 0, "too_close_to_tell": 2}, "on_each_pair's_order": {"agree": 10, "disagree": 0, "too_close_to_tell": 11}}, "r²SCAN against HSE06": {"on_each_member's_sign": {"agree": 5, "disagree": 0, "too_close_to_tell": 2}, "on_each_pair's_order": {"agree": 11, "disagree": 0, "too_close_to_tell": 10}, "mean_difference": 0.0143, "mean_absolute_difference_as_percent_of_the_mean_size": 7.3, "mean_absolute_difference_in_changes_between_members_as_percent_of_their_mean_size": 4.0}, "PBEsol against HSE06": {"on_each_member's_sign": {"agree": 5, "disagree": 0, "too_close_to_tell": 2}, "on_each_pair's_order": {"agree": 10, "disagree": 0, "too_close_to_tell": 11}, "mean_difference": 0.00143, "mean_absolute_difference_as_percent_of_the_mean_size": 9.5, "mean_absolute_difference_in_changes_between_members_as_percent_of_their_mean_size": 17.9}}}]}